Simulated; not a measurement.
{"formula": "TiNb2O7", "space_group": "P1", "property": "band gap under pressure", "method": {"name": "r²SCAN, from cells of slightly less and more volume with the shape and atoms relaxed, at 0 K", "program": "dft", "known_error": "In our tests of r²SCAN on nine mostly stiff crystals without moments, the gap's dE/d ln V was on average 1.0 eV from the measured one and its dE/dP 7 meV per GPa, though a soft crystal's error per GPa can be many times that."}, "notes": ["The remaining notes are on the crystal's structure and ground state.", "The gap in r²SCAN is typically 20 to 30% too narrow, by our tests."], "caution": "Some of these results are doubtful; see the notes after them.", "values": {"gap_slope_with_pressure_meV_per_GPa": null, "gap_slope_with_log_volume_eV": null, "least_direct_gap_slope_with_log_volume_eV": null, "hydrostatic_bulk_modulus_GPa": null}, "structure": {"cell": {"a": 7.596, "b": 10.395, "c": 11.296, "alpha": 66.68, "beta": 80.31, "gamma": 79.5}, "sites": [["Ti", "1a", 0, 0, 0], ["Ti", "1a", 0.09, 0.6432, 0.0009], ["Ti", "1a", 0.3568, 0.2222, 0.3761], ["Ti", "1a", 0.4859, 0.3315, 0.7368], ["Ti", "1a", 0.5917, 0.6299, 0.0126], ["Ti", "1a", 0.7965, 0.0729, 0.7466], ["Nb", "1a", 0.044, 0.4879, 0.3581], ["Nb", "1a", 0.299, 0.0716, 0.7389], ["Nb", "1a", 0.3929, 0.6941, 0.7451], ["Nb", "1a", 0.4045, 0.3718, 0.0124], ["Nb", "1a", 0.428, 0.8642, 0.3731], ["Nb", "1a", 0.5015, 0.9967, 0.0039], ["Nb", "1a", 0.5365, 0.4885, 0.3744], ["Nb", "1a", 0.8519, 0.2131, 0.3892], ["Nb", "1a", 0.8874, 0.7116, 0.7405], ["Nb", "1a", 0.9064, 0.3718, 0.014], ["Nb", "1a", 0.933, 0.8576, 0.3578], ["Nb", "1a", 0.9824, 0.3363, 0.7343], ["O", "1a", 0.0076, 0.4155, 0.5598], ["O", "1a", 0.0308, 0.1042, 0.777], ["O", "1a", 0.0489, 0.8209, 0.9901], ["O", "1a", 0.071, 0.5501, 0.1757], ["O", "1a", 0.0921, 0.2677, 0.3766], ["O", "1a", 0.1309, 0.6885, 0.7964], ["O", "1a", 0.1471, 0.4245, 0.995], ["O", "1a", 0.1893, 0.8544, 0.3795], ["O", "1a", 0.2442, 0.2827, 0.7497], ["O", "1a", 0.2579, 0.0193, 0.9535], ["O", "1a", 0.3021, 0.4344, 0.3711], ["O", "1a", 0.3199, 0.157, 0.5655], ["O", "1a", 0.341, 0.8847, 0.7584], ["O", "1a", 0.3581, 0.6022, 0.9715], ["O", "1a", 0.3821, 0.2906, 0.1874], ["O", "1a", 0.4019, 0.0411, 0.3894], ["O", "1a", 0.4171, 0.7538, 0.572], ["O", "1a", 0.4329, 0.4846, 0.7899], ["O", "1a", 0.4577, 0.2204, 0.9568], ["O", "1a", 0.4683, 0.9523, 0.1782], ["O", "1a", 0.489, 0.6699, 0.3602], ["O", "1a", 0.5089, 0.4105, 0.5646], ["O", "1a", 0.5318, 0.1024, 0.7777], ["O", "1a", 0.5486, 0.8166, 0.9936], ["O", "1a", 0.57, 0.5482, 0.181], ["O", "1a", 0.5917, 0.2667, 0.3781], ["O", "1a", 0.6308, 0.6885, 0.7926], ["O", "1a", 0.6458, 0.4268, 0.9962], ["O", "1a", 0.6932, 0.8424, 0.3799], ["O", "1a", 0.7422, 0.2829, 0.7512], ["O", "1a", 0.7587, 0.0199, 0.9517], ["O", "1a", 0.8007, 0.4383, 0.3711], ["O", "1a", 0.8214, 0.1572, 0.5728], ["O", "1a", 0.8392, 0.8919, 0.7567], ["O", "1a", 0.8579, 0.6032, 0.9727], ["O", "1a", 0.883, 0.2901, 0.188], ["O", "1a", 0.8921, 0.035, 0.3902], ["O", "1a", 0.919, 0.758, 0.5703], ["O", "1a", 0.9322, 0.4894, 0.7892], ["O", "1a", 0.9565, 0.2219, 0.9565], ["O", "1a", 0.965, 0.9528, 0.1721], ["O", "1a", 1.0054, 0.6673, 0.3586]], "relaxed_in": "r²SCAN", "starting_structure": "a calculated one from the Materials Project"}, "ground_state": {"method": "r²SCAN", "program": "dft", "energy_above_hull_meV_per_atom": 5, "band_gap_eV": 2.6, "magnetic_order": "none"}, "notes_on_the_results": {"notes": ["Under pressure the structure rearranges, with atoms moving by up to 0.17 Å, so the numbers that follow may be far off, and don't count as results. With 2% less and more volume (steps of 0.02 in ln V), and the shape and atoms relaxed, the pressure changes by +3.20 and −3.37 GPa, which is a bulk modulus of 164 GPa. Each 1% of volume changes a by 0.29%, b by 0.37% and c by 0.32%, and the angles too. The r²SCAN gap changes by +42 meV when squeezed and by −46 meV when stretched, so dE/d ln V is −2.20 eV and dE/dP is 13.4 meV per GPa. The gap stays direct, so the least direct gap has nearly the same slope."]}, "run_times": {"this_property": ["r²SCAN relaxation in a fixed cell, 11 runs (60 atoms, 60 k-points): from 2.4 min (5 steps) to 12 min (8 steps) on 16 vCPUs, summing to 73 min.", "r²SCAN single point with band energies, 3 runs (60 atoms, 12 k-points, bands at 28 k-points): 26 to 55 s each on 16 vCPUs, summing to 2.1 min.", "Together these used 20 vCPU-hours."]}}